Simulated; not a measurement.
{"material": "amorphous Al₅₆Lu₃₃Si₁₁ oxynitride with 50% N", "nominal_atomic_percent": {"Al": 24.96, "Lu": 14.71, "N": 27.72, "O": 27.72, "Si": 4.9}, "how_its_cells_were_made": "The learned potential PET-MAD-S 1.6 cooled 6 melts of about 101 atoms (starting temperature 3600 to 4100 K) at 80 to 90 K/ps, with its pressure corrected to DFT's, to 45% of their starting temperature, and then to 300 K in a few ps. VASP, in r²SCAN+rVV10 without spin, then relaxed each glass's atoms and volume at 0 K. Springs kept the hot anions from pairing. So fast a quench leaves more disorder than a real glass has, and the composition may really crystallise or unmix.", "cell": "Number 3 of 6. One cell's values scatter about the glass's.", "atoms_in_the_cell": {"Al": 25, "Lu": 15, "N": 28, "O": 28, "Si": 5}, "structure": {"method": "A learned potential's quench, last relaxed in r²SCAN+rVV10 by our DFT code.", "cubic_cell_side_angstrom": 10.756, "positions_angstrom": {"Al": [[8.39, 3.16, 7.22], [8.43, 10.67, 7.02], [3.4, 10.57, 6.05], [3.11, 5.04, 7.23], [0.67, 9.35, 6.48], [9.77, 1.63, 1.79], [3.01, 5.64, 9.73], [5.69, 5.45, 3.26], [1.03, 1.33, 0.29], [5.8, 3.93, 8.64], [5.57, 1.41, 7.45], [1.2, 4.11, 5.63], [9.74, 9.85, 3.87], [9.8, 6.07, 6.04], [5.94, 8.95, 7.14], [3.16, 6.93, 1.99], [2.99, 2.92, 9.63], [8.39, 4.41, 1.25], [5.27, 9.68, 1.66], [3.82, 6.2, 4.9], [3.87, 7.74, 7.62], [9.78, 2.04, 4.75], [2.66, 0.35, 8.76], [4.15, 8.88, 4.28], [7.04, 3.29, 3.48]], "Lu": [[1.59, 0.83, 3.5], [6.83, 9.56, 9.87], [9.99, 7.12, 1.15], [6.39, 0.26, 4.72], [1.66, 4.21, 2.09], [0.3, 1.54, 7.42], [8.32, 6.45, 9.04], [7.57, 8.01, 4.26], [5.12, 4.35, 0.69], [10.21, 9.63, 9.7], [0.79, 7.41, 4.02], [4.16, 2.88, 4.55], [10.71, 4.31, 9.43], [8.23, 1.88, 10.03], [6.65, 5.61, 6.28]], "N": [[8.37, 6.08, 4.81], [9.51, 8.22, 3.04], [5.72, 9.43, 3.43], [6.22, 2.9, 10.14], [9.05, 5.24, 10.57], [1.85, 0.21, 1.44], [2.52, 6.83, 8.39], [8.7, 3.39, 4.21], [1.13, 4.82, 7.43], [5.82, 0.24, 0.46], [0.7, 2.35, 5.44], [6.58, 10.64, 7.09], [9.96, 0.82, 3.36], [9.52, 2.73, 8.6], [1.57, 1.83, 9.34], [3.01, 4.58, 5.41], [6.54, 3.01, 7.23], [3.03, 7.5, 3.83], [4.1, 6.33, 0.23], [6.77, 4.61, 2.1], [3.56, 8.73, 1.02], [4.33, 1.23, 8.9], [3.91, 4.27, 8.73], [1.97, 10.58, 7.12], [4.31, 8.95, 6.23], [5.07, 8.39, 8.94], [0.11, 5.26, 4.66], [0.37, 7.46, 6.45]], "O": [[5.57, 6.75, 4.38], [6.02, 8.27, 0.7], [6.48, 5.53, 8.58], [8.44, 2.63, 1.32], [5.88, 4.26, 4.57], [7.13, 7.75, 6.68], [8.35, 9.93, 5.1], [4.5, 1.25, 5.99], [8.9, 1.55, 6.29], [3.21, 10.45, 4.31], [0.55, 9.59, 4.73], [10.03, 0.67, 0.25], [0.41, 2.68, 1.32], [10.12, 10.11, 7.42], [3.89, 2.52, 0.42], [1.97, 4.43, 10.56], [6.01, 1.91, 3.55], [8.66, 8.29, 10.24], [4.41, 6.28, 6.66], [1.97, 9.83, 9.74], [10.6, 6.65, 8.97], [2.63, 2.68, 3.17], [9.6, 5.17, 2.35], [1.4, 6.4, 1.99], [8.37, 10.76, 8.99], [8.82, 5.05, 7.2], [4.02, 5.24, 2.6], [0.64, 8.62, 0.59]], "Si": [[5.13, 1.58, 10.44], [2.04, 9.53, 0.62], [0.96, 6.53, 7.79], [4.65, 7.88, 10.59], [9.33, 4.94, 3.96]]}}, "density": {"method": "The volume that VASP's r²SCAN+rVV10 gave after the learned potential's quench.", "known_error": "It was 4% from the measured density (root mean square) in 45 oxide glasses and dense films.", "g_per_cm3": 5.71}, "thermal_conductivity": {"method": "Calculated by the harmonic theory of Allen and Feldman, in r²SCAN+rVV10 without spin, by our plane-wave PAW DFT code. That relaxed the cell's atoms again at its volume, to 0.003 eV/Å, and found its force constants by perturbation theory, at 500 eV and Γ. They were interpolated to 4×4×4 wavevectors, with the long-ranged forces of the Born charges. A mode's diffusivity sums its couplings to the others by the heat flux, and we gave that sum's delta function a Gaussian's standard deviation of 1.4 meV, which is four spacings of the lower half of the modes. The modes have Bose–Einstein statistics, and the structure is frozen at every temperature. Anharmonicity, the long free paths of sound waves, any electrons' heat and a film's interfaces are left out.", "known_error": "It usually reads low, and it failed its check on films. For about 55 bulk oxide glasses at room temperature, it gave a median 0.8 of the measured value, and 0.65 to 1.1 for eight in ten. About a quarter of those were measured as diffusivities, which we multiplied by our own heat capacities. For 19 oxide and nitride films the median was 0.8 too, but that range was 0.5 to 1.6, and it predicted the changes between one laboratory's films no better than assuming none. In–Zn and In–Ga–Zn oxides read 0.45 to 0.75, and no oxide of Hf or Zr could be checked. Other temperatures are nearly unchecked, and the cold values can be much lower still, as Si₃N₄'s was at 100 K.", "cautions": ["Some of these results are doubtful; see the notes after them."], "at_300_k_w_per_m_k": 0.795, "along_x_y_and_z_at_300_k_w_per_m_k": [0.775, 0.843, 0.768], "by_temperature_w_per_m_k": {"100 K": 0.321, "150 K": 0.487, "200 K": 0.62, "250 K": 0.721, "300 K": 0.795, "400 K": 0.893, "500 K": 0.95, "600 K": 0.984}, "notes_on_the_results": {"cautions": ["In this cell, some interpolated modes away from Γ are imaginary, and are left out."]}}, "dielectric_response": {"method": "Perturbation theory in r²SCAN+rVV10 by our DFT code, on a shifted 2×2×2 mesh, with the ions' part from the harmonic modes at Γ. One soft mode can dominate that part in a cell.", "known_error": "These weren't themselves checked against measurements. In 356 oxide cells both constants were a median 2% above those of a method in VASP, whose static constant erred by about 25% against measured oxides. That one was 1.6 to 1.8 times too high for five of nine films with much La or Zr, and only 0.4 to 0.6 of the four highest measured constants, those of Nb₂O₅, SrTa₂O₆, LaLuO₃ and a bismuth borate.", "electronic_dielectric_constant": 4.05, "static_dielectric_constant": 16.5, "mean_born_charges_e": {"Al": 2.6, "Lu": 3.49, "N": -2.52, "O": -2.2, "Si": 2.98}}, "run_times": ["r²SCAN+rVV10 relaxation, perturbation theory with a field and Allen–Feldman sums in our DFT code (101 atoms): 560 s on 16 vCPUs (AMD EPYC)."]}